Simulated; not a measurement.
{"formula": "Na6AmO6", "space_group": "R-3", "property": "magnetic ground state among collinear orders", "method": {"name": "r²SCAN", "program": "dft", "known_error": "On compounds of Ce, Yb and the actinides in our tests, it told rightly whether a magnet has a net moment or is an antiferromagnet in 29 of 41, and gave moments to 30 of 43 that have no magnetic order."}, "notes": ["The moments are spins alone, and a site's is that within a sphere whose radius is about 0.4 of its atom's shortest bond.", "The values with spin–orbit coupling rest on a further run, with no atom moved and the spins started along c. All the others leave it out.", "Nearly all the compounds of Am from which the hull is built are copies of like elements' compounds, so a missing competing phase is likelier than usual.", "A partly filled 5f shell has several states in r²SCAN, and a calculation can end in one that is up to 0.1 eV per atom above the lowest, with another gap and another ranking of the magnetic orders. In our tests against measurement, r²SCAN bound trivalent americium too weakly, by about 0.8 eV for each Am atom, and tetravalent by 0.4. So it can make americium divalent where it really isn't.", "The moments on americium are the spins alone, without the orbital moment, which opposes the spin and is usually as large or larger. The real moments on americium, and their order, may be quite different, or they may vanish.", "r²SCAN puts the filled 5f levels of americium too high and the empty ones too low, so the real gap may be much wider than r²SCAN's, as it was by 1.5 to 2 eV in our tests of three dioxides."], "caution": "Some of these results are doubtful; see the notes after them.", "structure": {"cell": {"a": 9.038, "c": 7.587}, "sites": [["Na", "18f", 0.0447, 0.2609, 0.6696], ["Am", "3a", 0, 0, 0], ["O", "18f", 0.0477, 0.2077, 0.1609]], "relaxed_in": "r²SCAN", "starting_structure": "a guess, made by putting other elements into another crystal's structure, with its cell estimated from like compounds, by learned potentials and a fit to DFT's volumes"}, "values": {"magnetic_order": "antiferromagnetic", "kind_of_order_is_decided_in_this_method": false, "net_moment_μB_per_formula_unit": 0.0, "site_moments_μB": {"Am": [3.31, -3.31], "O": [0.14, -0.14, 0.11, -0.11]}, "with_spin_orbit": {"sizes_of_spin_moments_μB": {"Am": 3.02}}, "without_it_on_the_same_k_points": {"sizes_of_spin_moments_μB": {"Am": 3.31}}, "list_of_orders_from_another_structure_or_filling": [{"order": "the ground state's order (spins opposed in 1/3 of the Am–Am pairs at 5.80 Å)", "energy_meV_per_magnetic_atom": -117}, {"order": "spins opposed in 2/3 of the Am–Am pairs at 5.80 Å", "energy_meV_per_magnetic_atom": -116}, {"order": "parallel spins", "energy_meV_per_magnetic_atom": 0}, {"order": "spins opposed in half of the Am–Am pairs at 5.80 Å", "energy_meV_per_magnetic_atom": 14.1}, {"order": "spins opposed in all of the Am–Am pairs at 5.80 Å", "energy_meV_per_magnetic_atom": 33}]}, "ground_state": {"method": "r²SCAN", "program": "dft", "energy_above_hull_meV_per_atom": 0}, "notes_on_the_results": {"notes": ["By their coarse meshes of k-points, the list's energies can be several meV off.", "The magnetic order is undecided, since the lowest states are too close to rank with confidence. One of them has a net moment of 3.0 μB per formula unit, and the values are for another. Spins are opposed in 1/3 of the Am–Am pairs at 5.80 Å and in 2/3 at 7.27 Å. The spins form alternating (101) layers, 5.4 Å apart.", "This is the lowest state found from seven collinear starts. The list's distances and energies, per Am, are from rougher runs with fewer k-points, on the structure to which parallel spins first relaxed. With the two compared states relaxed and with the full k-points, this state lies 0.8 meV per Am below parallel spins. In the list, the states at 0, +14.1 and +33 are metals.", "Parallel spins gain 121 meV per Am on leaving the crystal's symmetry, under which the electrons share a degenerate level's orbitals equally. That comes from filling some of those orbitals rather than others, together with the distortion, and mostly from the filling if the atoms hardly move. The comparison of the orders allows for it.", "Spin–orbit coupling, which the search of orders leaves out, splits an f shell's levels by itself, so the real crystal may gain nothing by distorting.", "In its magnetic order, a distortion strains the crystal by up to 0.2% and shifts atoms by up to 0.01 Å, which is averaged out in the structure that is given. Before that averaging, Am has 6 O (2 at 2.08 and 4 at 2.10 Å).", "The list is from before parallel spins gained 121 meV per Am, so its differences hold much of that gain, and aren't couplings of the spins."]}}